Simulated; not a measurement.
{"series": "Guests making the same hops into vacancies of amorphous W₃₆Si₁₄N₅₀, in which only the guest changes", "guest": "Al", "host": "amorphous W₃₆Si₁₄N₅₀", "what": "One Al atom on a site of W, hopping into a vacancy of that site's element beside it. A real glass needn't diffuse by vacancies, which can close up, above all when it's warm.", "method": "Plane-wave PAW DFT in our DFT code, in neutral cells at the host's own lattice, with a Gaussian smearing of 0.1 eV and no vibrational terms. r²SCAN relaxed the atoms to about 0.025 eV/Å, and ran climbing-image elastic bands to 0.06, at the one k-point (¼, ¼, ¼) and without the program's default test that a top has only one unstable direction. Its energies are single points with a search for lower electronic states, on a shifted 2×2×2 mesh, with a smooth cutoff centred on 510 eV, and are extrapolated to no smearing. PBEsol and RPBE have the same structures, scaled to the host's volume in that functional, with no relaxation or search of their own, so a very low barrier can come out negative. They start from r²SCAN's state, or for a foreign guest from V to Ni afresh, with a moment on it.", "search": "The learned potential PET-MAD-S 1.6 tried 24 random vacancies, each with up to three of its nearest like atoms. 24 stayed open at both ends of a hop with a barrier, and each took its easiest such hop. r²SCAN ran 12 of them for the host's own atom, and these are among those that it confirmed. So they aren't a fair sample of all its sites, and probably favour that atom over a guest. A guest starts from that atom's band. The potential also relaxed three bowed paths for it, and r²SCAN ran the lowest that went another way, if that was about as low. Other neighbours' hops, and the vacancy's way back round the guest, weren't tried.", "definitions": "The substitution energy is that of exchanging a host atom for the guest, with both elements as reservoirs. It and the binding count from any lower state to which the host relaxed once its atom was put back (host_settled_by_eV). A vacancy's formation energy is against its own element too. The binding is positive where the guest makes the vacancy cheaper to form. The barrier is the path's top over its start. The activation over the host's own atom is the guest's barrier, less that atom's on the same hop and less the binding. An element's reference is its crystal, relaxed in each functional: face-centred cubic Al; body-centred cubic W. A rate is (kT/h) exp(−barrier/kT), with that prefactor assumed, for a guest that is already at the start. It ignores the hop back, and so is no rate of diffusion. Neighbours lie within 0.45 Å of the sum of the two covalent radii. Charges and volumes are Bader's, and are null where the program warned of unstable basins at or beside the guest, and for Be, whose charges proved erratic. Moments are Hirshfeld's, and in a host that is otherwise no magnet a small one on the cell alone may be an artefact. atoms_near lists those within 3.6 Å of the guest, by their x, y and z from it in Å. band is at the one k-point, and gives each image's distance of the guest from its start in Å, and its energy in eV. Of the other bands, an unfinished one was usually stopped as too high, so its top is no saddle, and one to no well ends under 0.05 eV below its top. band's_warnings are the program's own codes. estimated_change_at_a_relaxed_volume_eV comes from the pressures and the bulk modulus, and isn't included in any value.", "lab_check": "This sort of host hasn't been checked. In metallic glasses, changes between guests in the main method's mean activation over the host's own atom missed those in measured activation energies of diffusion by 105% of their size.", "known_errors": "Sites differ, and one guest's barriers in one host scatter by a median 60% of their mean. A missed path leaves a barrier too high. Twice as many bowed paths from another seed moved 48 barriers by a mean of 0.000 eV (0.0% of their mean size). Going from the one k-point to the mesh moved 1309 barriers of voids and vacancies by a mean of 0.05 eV (5% of their mean size), and a 3×3×3 mesh then moved 16 voids' barriers by a mean of 0.02 eV (1% of their mean size). VASP's r²SCAN, on the same structures, differed from 23 barriers by a mean of 0.005 eV (0.5% of their mean size). The test of a top's order left 13 voids' barriers unchanged, 12 of them in metallic glasses. Three more, in trial cells of nitrides, gave no comparison, as the repeat found a lower start. No larger cell was tried.", "the_host": {"cells": "3 periodic cells with no surface, chosen from four or five for a low energy and no strong Bragg peak, though so small a cell can be partly ordered or demixed. Learned potentials quenched them from the melt (NEP89, under 1 GPa, at about 100 K/ps; PET-MAD-S 1.6 at about 200 K/ps), with springs to keep hot anions from pairing. The learned PET-MAD-S 1.6 annealed each briefly and kept whichever of 410 or more local disturbances, swaps of unlike atoms among them, lowered it, and r²SCAN relaxed it to about zero stress. Such a glass can still settle further, and a deposited film can be more porous, less pure or crystalline.", "atoms_in_a_cell": {"N": 56, "Si": 16, "W": 40}, "in_r²SCAN_without_spin": {"density_g_cm3": 10.64, "one_cell's_rough_bulk_modulus_GPa": 210, "states_at_the_Fermi_level_per_eV_and_atom": 0.23}}, "over_the_hops": {"on_W_sites": {"substitution_energy_eV": {"count": 4, "mean": {"r²SCAN": -1.31, "PBEsol": -1.04, "RPBE": -1.16}, "r²SCAN's_range": [-1.55, -1.11], "r²SCAN's_standard_error": 0.1, "methods'_agreement_beyond_0.05_eV": {"on_each_member's_sign": {"agree": 4, "disagree": 0}, "on_each_pair's_order": {"agree": 5, "disagree": 0, "too_close_to_tell": 1}}}, "barrier_eV": {"count": 3, "mean": {"r²SCAN": 0.92, "PBEsol": 0.92, "RPBE": 0.83}, "r²SCAN's_range": [0.54, 1.24], "r²SCAN's_standard_error": 0.2, "methods'_agreement_beyond_0.05_eV": {"on_each_member's_sign": {"agree": 3, "disagree": 0}, "on_each_pair's_order": {"agree": 2, "disagree": 1}}}, "activation_over_the_host's_own_atom_eV": {"count": 1, "mean": {"r²SCAN": -0.89, "PBEsol": -0.92, "RPBE": -0.89}, "methods'_agreement_beyond_0.05_eV": {"on_each_member's_sign": {"agree": 1, "disagree": 0}}}}}, "hops": [{"hop": 1, "cell": 1, "between_sites_of": "W", "no_barrier": "The guest hardly rests at its start, as its path rises by under 0.05 eV, on the band or in the single points.", "no_binding": "The pair falls from its start with hardly any barrier, so that is no resting place.", "substitution_energy_eV": {"r²SCAN": -1.21, "PBEsol": -1.0, "RPBE": -1.09}, "in_r²SCAN": {"with_no_vacancy": {"distance_from_the_site_Å": 0.3, "neighbours": {"N": {"count": 2, "shortest_Å": 1.95, "mean_Å": 1.95}, "W": {"count": 4, "shortest_Å": 2.65, "mean_Å": 2.76}}, "charge_e": 2.2, "volume_Å³": 5.6, "moment_μB": 0.0}, "at_the_start": {"neighbours": {"N": {"count": 1, "shortest_Å": 2.11, "mean_Å": 2.11}, "Si": {"count": 2, "shortest_Å": 2.58, "mean_Å": 2.61}, "W": {"count": 4, "shortest_Å": 2.7, "mean_Å": 2.92}}, "charge_e": 1.77, "volume_Å³": 9.8, "moment_μB": 0.0, "atoms_near": "N -0.81 -1.94 0.23; Si 0.55 1.95 1.59; Si 0.67 -0.47 -2.52; W -2.56 -0.83 0.22; W 2.44 -0.99 -0.89; W 0.63 -2.73 -0.97; N 2.60 -1.06 1.12; Si 2.42 1.51 -1.25; W -2.12 1.37 2.04; N -2.31 -1.30 -1.93; N -2.36 -0.61 2.21; N 1.18 2.19 -2.22; N 0.74 3.25 0.63; N 1.78 1.27 2.64; N -3.48 0.76 -0.43"}}}, {"hop": 2, "cell": 1, "between_sites_of": "W", "barrier_eV": {"r²SCAN": 1.24, "PBEsol": 1.13, "RPBE": 0.95}, "end_over_start_eV": {"r²SCAN": 1.02, "PBEsol": 0.91, "RPBE": 0.86}, "substitution_energy_eV": {"r²SCAN": -1.55, "PBEsol": -1.12, "RPBE": -1.33}, "activation_over_the_host's_own_atom_eV": {"r²SCAN": -0.89, "PBEsol": -0.92, "RPBE": -0.89}, "log10_of_the_hop's_rate_per_s": {"100 °C": {"r²SCAN": -3.8, "PBEsol": -2.3, "RPBE": 0.0, "spread": 3.8}, "400 °C": {"r²SCAN": 3.9, "PBEsol": 4.7, "RPBE": 6.0, "spread": 2.1}}, "in_r²SCAN": {"with_no_vacancy": {"distance_from_the_site_Å": 0.2, "neighbours": {"N": {"count": 4, "shortest_Å": 1.89, "mean_Å": 1.94}, "W": {"count": 5, "shortest_Å": 2.83, "mean_Å": 3.05}}, "charge_e": 2.48, "volume_Å³": 4.0, "moment_μB": 0.0}, "at_the_start": {"neighbours": {"N": {"count": 4, "shortest_Å": 1.86, "mean_Å": 1.91}, "W": {"count": 4, "shortest_Å": 3.0, "mean_Å": 3.08}}, "charge_e": 2.5, "volume_Å³": 3.9, "moment_μB": 0.0, "cell's_moment_μB": 0.3, "atoms_near": "N -1.82 0.26 -0.23; N 0.21 -1.90 -0.04; N 1.61 0.72 0.77; N 0.37 1.20 -1.49; N -0.96 0.01 2.45; Si 2.84 0.31 -0.52; N -1.14 -0.88 -2.56; W -0.06 -2.36 -1.85; W 1.12 -0.44 2.78; W -1.34 1.12 -2.52; Si 1.75 2.43 1.19; W -2.82 0.87 1.33; W 1.81 0.40 -2.83; W -2.86 -1.20 -1.49; N 0.59 2.55 2.41; W 0.72 -3.04 1.70; N 2.36 -1.97 1.80"}, "at_the_top": {"neighbours": {"N": {"count": 3, "shortest_Å": 1.82, "mean_Å": 1.86}, "W": {"count": 5, "shortest_Å": 2.79, "mean_Å": 2.94}}, "charge_e": 2.46, "volume_Å³": 4.3, "moment_μB": 0.0, "atoms_near": "N -0.88 1.26 -0.98; N 1.16 -1.15 -0.82; N -0.08 0.97 1.66; N -1.73 -1.48 -0.95; W -1.94 1.93 0.56; W 1.77 -1.98 0.99; N -0.68 -2.44 1.44; W 2.19 0.70 1.87; W -1.87 -0.14 -2.32; W 0.98 -1.33 -2.68; N 2.63 1.78 -0.01; W -1.77 0.44 2.84; N -0.14 0.11 -3.39; W 0.33 -1.63 3.17"}, "moving_most_across_the_top": "the guest", "at_the_end": {"neighbours": {"N": {"count": 5, "shortest_Å": 1.89, "mean_Å": 2.01}, "W": {"count": 7, "shortest_Å": 2.79, "mean_Å": 3.03}}, "charge_e": 2.5, "volume_Å³": 3.8, "moment_μB": 0.0, "cell's_moment_μB": 0.7}, "jump_Å": 2.34, "neighbours_left_behind": 3, "other_atoms_that_moved_over_1_Å": [], "band": [[0.0, 0.0], [0.3, 0.14], [0.6, 0.35], [0.8, 0.43], [1.2, 0.99], [1.6, 1.17], [2.1, 1.04], [2.3, 0.92], [2.3, 1.01], [2.4, 0.97], [2.3, 0.97]], "band's_warnings": ["neb_end_point"], "moved_with_spin": false, "rise_in_the_cell's_pressure_from_start_to_top_GPa": 0.91, "estimated_change_at_a_relaxed_volume_eV": {"barrier": -0.01}}}, {"hop": 3, "cell": 2, "between_sites_of": "W", "no_binding": "Beside the vacancy the guest led to an arrangement that is lower for the host's own atom too, and that gain would count as binding.", "doubts": ["Some of these results are doubtful; see the notes after them."], "barrier_eV": {"r²SCAN": 0.54, "PBEsol": 0.48, "RPBE": 0.49}, "end_over_start_eV": {"r²SCAN": -0.15, "PBEsol": -0.17, "RPBE": 0.06}, "substitution_energy_eV": {"r²SCAN": -1.11, "PBEsol": -0.91, "RPBE": -1.01}, "log10_of_the_hop's_rate_per_s": {"100 °C": {"r²SCAN": 5.6, "PBEsol": 6.4, "RPBE": 6.3, "spread": 0.8}, "400 °C": {"r²SCAN": 9.1, "PBEsol": 9.6, "RPBE": 9.5, "spread": 0.5}}, "host_settled_by_eV": {"r²SCAN": 0.31}, "in_r²SCAN": {"with_no_vacancy": {"distance_from_the_site_Å": 0.6, "neighbours": {"N": {"count": 3, "shortest_Å": 1.89, "mean_Å": 1.92}, "Si": {"count": 2, "shortest_Å": 2.49, "mean_Å": 2.62}, "W": {"count": 4, "shortest_Å": 2.66, "mean_Å": 2.99}}, "charge_e": null, "moment_μB": 0.0}, "at_the_start": {"neighbours": {"N": {"count": 3, "shortest_Å": 1.89, "mean_Å": 1.95}, "Si": {"count": 2, "shortest_Å": 2.54, "mean_Å": 2.57}, "W": {"count": 3, "shortest_Å": 2.69, "mean_Å": 2.99}}, "charge_e": null, "moment_μB": 0.0, "atoms_near": "N 1.36 -0.81 1.04; N -0.07 -1.44 -1.28; N 0.17 1.04 -1.73; Si 0.81 -0.45 -2.36; Si -1.16 2.13 0.96; W -2.39 -0.14 1.23; Si -1.74 -1.71 -1.42; N -2.22 -1.97 0.28; W 0.27 2.91 -1.09; W 2.85 -1.36 -0.23; N 1.43 1.66 2.40; N 2.54 -0.51 -2.08; N -2.60 -0.20 -2.15; W 2.90 0.28 2.08; W 1.95 2.86 0.96; W 1.62 -2.31 2.23"}, "at_the_top": {"neighbours": {"N": {"count": 2, "shortest_Å": 1.83, "mean_Å": 1.95}, "Si": {"count": 1, "shortest_Å": 2.43, "mean_Å": 2.43}, "W": {"count": 5, "shortest_Å": 2.81, "mean_Å": 2.97}}, "charge_e": 2.13, "volume_Å³": 6.3, "moment_μB": 0.0, "atoms_near": "N 1.09 -1.41 0.43; N 0.97 1.03 1.50; Si -1.66 1.77 0.11; N -0.38 -1.69 -1.88; W -2.70 -0.67 0.40; W 1.64 2.32 0.16; N -0.12 0.74 -2.84; W -0.07 2.37 -1.85; W 2.67 -0.31 1.36; W 2.40 -1.82 -1.01; Si 0.48 -0.85 -3.05; N 2.00 2.19 -1.88; W 0.08 2.80 2.20; N -2.56 -2.44 -0.49; W 1.37 -2.90 1.57"}, "moving_most_across_the_top": "the guest", "at_the_end": {"neighbours": {"N": {"count": 3, "shortest_Å": 1.88, "mean_Å": 1.95}, "W": {"count": 6, "shortest_Å": 2.71, "mean_Å": 3.09}}, "charge_e": 2.32, "volume_Å³": 5.1, "moment_μB": 0.0}, "jump_Å": 2.5, "neighbours_left_behind": 6, "other_atoms_that_moved_over_1_Å": [], "band": [[0.0, 0.0], [0.2, 0.08], [0.5, 0.29], [1.0, 0.51], [1.4, 0.42], [1.8, 0.33], [2.2, 0.08], [2.5, -0.18]], "other_bands'_tops_eV": ["0.51"], "moved_with_spin": false, "rise_in_the_cell's_pressure_from_start_to_top_GPa": 0.02, "estimated_change_at_a_relaxed_volume_eV": {"barrier": 0.0}}, "notes_on_the_results": {"doubts": ["The host settled by 0.3 eV around this guest, so its cell is no longer quite the one that other guests met."]}}, {"hop": 4, "cell": 3, "between_sites_of": "W", "no_binding": "Beside the vacancy the guest led to an arrangement that is lower for the host's own atom too, and that gain would count as binding.", "barrier_eV": {"r²SCAN": 0.98, "PBEsol": 1.17, "RPBE": 1.03}, "end_over_start_eV": {"r²SCAN": 0.24, "PBEsol": 0.37, "RPBE": 0.36}, "substitution_energy_eV": {"PBEsol": -1.15, "RPBE": -1.21}, "log10_of_the_hop's_rate_per_s": {"100 °C": {"r²SCAN": -0.4, "PBEsol": -2.9, "RPBE": -1.1, "spread": 2.5}, "400 °C": {"r²SCAN": 5.8, "PBEsol": 4.4, "RPBE": 5.4, "spread": 1.4}}, "in_r²SCAN": {"with_no_vacancy": {"distance_from_the_site_Å": 0.4, "neighbours": {"N": {"count": 3, "shortest_Å": 1.84, "mean_Å": 1.91}, "W": {"count": 4, "shortest_Å": 2.73, "mean_Å": 2.88}}, "charge_e": 2.16, "volume_Å³": 5.5, "moment_μB": 0.0}, "at_the_start": {"neighbours": {"N": {"count": 4, "shortest_Å": 1.83, "mean_Å": 1.98}, "W": {"count": 3, "shortest_Å": 2.92, "mean_Å": 2.96}}, "charge_e": 2.36, "volume_Å³": 4.7, "moment_μB": 0.0, "cell's_moment_μB": 0.5, "atoms_near": "N 1.64 -0.80 0.09; N 0.22 1.73 0.63; N -0.19 0.16 -1.92; N -0.11 -1.37 1.86; W -2.15 0.69 -1.85; W 1.18 -2.56 0.83; Si -1.21 2.63 0.55; Si -1.21 -2.69 0.28; W -1.71 -0.27 2.47; Si 0.77 -0.91 -2.85; Si 1.70 2.54 0.70; Si 2.97 -0.87 -0.94; W -3.09 -1.16 -0.15; N -2.37 1.85 1.62; N 2.45 -0.67 -2.53"}, "at_the_top": {"neighbours": {"N": {"count": 3, "shortest_Å": 1.76, "mean_Å": 1.8}, "W": {"count": 2, "shortest_Å": 2.8, "mean_Å": 2.85}}, "charge_e": 2.48, "volume_Å³": 4.5, "moment_μB": 0.0, "cell's_moment_μB": 0.3, "atoms_near": "N 1.16 -1.02 -0.86; N -0.34 1.72 -0.29; N -0.73 -1.43 0.94; N 2.30 1.54 0.45; W 0.45 -2.76 -0.17; Si 1.13 2.55 -0.33; W -2.42 -0.36 1.55; N 1.19 -0.40 2.77; N -0.78 0.06 -2.98; Si -1.81 2.54 -0.47; Si 2.42 -0.99 -1.98; Si -1.85 -2.69 -0.97; N -2.95 1.72 0.61"}, "moving_most_across_the_top": "the guest", "at_the_end": {"neighbours": {"N": {"count": 5, "shortest_Å": 1.83, "mean_Å": 1.98}, "Si": {"count": 1, "shortest_Å": 2.64, "mean_Å": 2.64}, "W": {"count": 3, "shortest_Å": 2.91, "mean_Å": 3.08}}, "charge_e": 2.52, "volume_Å³": 3.7, "moment_μB": 0.0, "cell's_moment_μB": 0.7}, "jump_Å": 2.12, "neighbours_left_behind": 2, "other_atoms_that_moved_over_1_Å": [], "band": [[0.0, 0.0], [0.1, 0.01], [0.6, 0.55], [1.2, 1.0], [1.7, 0.69], [2.1, 0.35], [2.1, 0.27]], "moved_with_spin": false, "rise_in_the_cell's_pressure_from_start_to_top_GPa": 1.01, "estimated_change_at_a_relaxed_volume_eV": {"barrier": 0.04}}}], "run_times": ["r²SCAN relaxations and elastic bands in our DFT code, for a hop into a vacancy, 4 runs (111 atoms): 37 to 59 s each on one H200.", "searches for lower electronic states, and single points in r²SCAN, PBEsol and RPBE, in our DFT code, 10 runs (111 to 112 atoms): 36 to 119 s each on one H200.", "a search for paths on the learned potential PET-MAD-S 1.6, 4 runs (111 atoms): 591 to 678 s each on 4 vCPUs (AMD EPYC).", "r²SCAN relaxations and elastic bands in our DFT code, for a hop into a vacancy, 4 runs (111 atoms): 369 to 673 s each on 16 vCPUs (AMD EPYC).", "r²SCAN relaxations in our DFT code, of a guest on the host's site, 4 runs (112 atoms): 133 to 316 s each on 8 vCPUs (AMD EPYC, Intel Xeon).", "searches for lower electronic states, and single points in r²SCAN, PBEsol and RPBE, in our DFT code, 5 runs (112 atoms): 710 to 952 s each on 16 vCPUs (AMD EPYC).", "r²SCAN relaxation of an element's crystal in our DFT code, 2 runs (1 atoms): 6 to 9 s each on 8 vCPUs (AMD EPYC).", "PBEsol relaxation of an element's crystal in our DFT code, 2 runs (1 atoms): 5 to 7 s each on 8 vCPUs (AMD EPYC).", "RPBE relaxation of an element's crystal in our DFT code, 2 runs (1 atoms): 6 to 8 s each on 8 vCPUs (AMD EPYC).", "searches for lower electronic states, and single points in r²SCAN, PBEsol and RPBE, in our DFT code (112 atoms): 33 s on one H100."]}